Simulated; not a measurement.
{"formula": "LiAsSe2", "space_group": "Cc", "property": "point defect", "of": {"defect": "N on Se's site", "site": ["Se", "4a", 0.2574, 0.2869, 0.2768]}, "method": {"name": "r²SCAN supercell at one k-point, searched from several starting structures in PBEsol, corrected for its size, and set against HSE06's band edges", "program": "VASP 6.6.1, with our DFT code for the band edges and the permittivity, and pydefect 0.10.1 for the correction", "known_error": "Twenty-four acceptors' levels were 0.26 eV from measured ones on average, and mostly too deep, and localised holes were up to 0.8 eV too deep; formation energies were 0.5 eV off for Schottky and Frenkel pairs, nearly all in halides, and a like calculation of neutral oxygen vacancies was 0.8 eV off."}, "notes": ["N₂ is taken as no richer than at 1000 K and 1 bar, and all else is at 0 K."], "caution": "Some of these results are doubtful; see the notes after them.", "values": {"host_band_gap_eV": 1.28, "stable_charges": [1, 0, -1], "transition_levels": [{"charges": "+1/0", "above_valence_band_eV": null, "below_conduction_band_eV": null}, {"charges": "0/-1", "above_valence_band_eV": 0.47, "below_conduction_band_eV": 0.81, "kind": "hole localised at the defect"}], "formation_energy_with_fermi_level_at_valence_band_top_eV": {"+1": 2.55, "0": 2.71, "-1": 3.19}, "formation_energy_with_fermi_level_in_mid_gap_eV": 2.54, "growth_for_these_energies": {"favours_the_defect": "most", "chemical_potentials_from_elements_at_0_K_eV": {"N": -1.03, "Se": -0.27}, "in_equilibrium_with": ["elemental As", "N₂ gas at 1000 K and 1 bar", "solid Li₂Se from the Materials Project"]}, "unpaired_electrons": {"+1": 0, "0": 1, "-1": 0}, "capture_of_a_carrier": {"charge_before": 0, "captures": "electron", "zero_phonon_line_eV": 0.82, "relaxation_energy_eV": 0.65, "mean_phonon_energy_meV": 22, "huang_rhys_factor": 30.0, "classical_barrier_to_nonradiative_capture_eV": 0.01, "emission_peak_if_radiative_eV": null, "emission_width_at_300_K_eV": null}}, "structure": {"cell": {"a": 12.48, "b": 5.612, "c": 5.637, "beta": 112.72}, "sites": [["Li", "4a", 0, 0.2323, 0], ["As", "4a", 0.2155, 0.283, 0.6711], ["Se", "4a", 0.0136, 0.2634, 0.5193], ["Se", "4a", 0.2574, 0.2869, 0.2768]], "relaxed_in": "r²SCAN", "starting_structure": "a measured one from the Crystallography Open Database"}, "ground_state": {"method": "r²SCAN", "program": "our DFT code", "energy_above_hull_meV_per_atom": 0, "magnetic_order": "none"}, "notes_on_the_results": {"notes": ["Charges from +1 to −1 were calculated, in a supercell of 48 atoms whose images lie 10.7 Å apart. There, at one mean-value k-point, away from Γ, VASP relaxed ten defect structures with PBEsol, and then, with r²SCAN, the best at each charge that the defect held. A relaxation stops, often at its first step in the second functional, once it is predicted to gain under 4 meV more in the first or 8 meV in the second, and that gain is counted. One that runs out of steps may have up to 50 meV left. The size correction (after Kumagai and Oba) uses a static permittivity of 10.9 to 18.7 by axis. Of two sites it is on the one that is lowest at a charge of −1, by 0.37 eV in PBEsol. Its other charges were started only there, and on another site its levels may differ.", "Aligned by the mean electrostatic potential, HSE06's valence-band top lies 0.21 eV below r²SCAN's, and its conduction-band bottom 0.15 eV above r²SCAN's, whose gap is 0.92 eV with the supercell's settings. Unless it is said below, a deep level stays put while those edges move, so its depth changes by that edge's shift.", "The level (+1/0) isn't settled, since if the localised hole comes out too deep, it comes out too near the valence band. The crossing (+1/−1) doesn't depend on that, and lies 0.32 eV above the valence-band top. At the level (0/−1) the hole is localised on a pair of Se that were 3.80 Å apart. Its energy is taken from the orbital that it empties, in the distorted cell with that orbital filled, since r²SCAN would spread it out, and moves with the valence-band top from r²SCAN to HSE06.", "At a charge of −1, it has 2 As at 1.81 to 1.84 Å and 2 Li at 2.21 to 2.65 Å, where Se had 2 As at 2.48 Å and 2 Li at 2.80 to 3.00 Å, and lies 0.5 Å off the site, and one Li atom has moved 0.8 Å towards the defect's site. At a charge of +1, it has 2 As at 1.83 Å and 2 Li at 2.18 Å, where Se had 2 As at 2.48 Å and 2 Li at 2.80 to 3.00 Å (of which 1 As is now 3.49 Å away), and lies 0.7 Å off the site, and one Se atom has moved 1.5 Å off its site, and two Se have formed a bond of 2.37 Å. At a charge of 0 the defect has the localised hole. It is shared by two Se, which close from 3.80 to 3.21 Å and hold 38% and 36% of its orbital.", "At a charge of 0 the defect can capture an electron from the conduction-band bottom, which frees 0.82 eV. The atoms then move, by 4.8 amu^½ Å in mass-weighted distance, and give 0.65 eV to phonons, so the emission peaks at 0.16 eV. Of that relaxation, 0.10 eV is the correction for the cell's size, mostly for the ions' polarisation beyond it. The motion and its forces are only those within the cell. By the forces that set off that motion, the phonons' mean energy is 22 meV, and so the Huang–Rhys factor is 30. That makes the band 0.28 eV wide at half its height in the cold, and 0.44 eV at 300 K. The two states' parabolas cross 0.01 eV up, which is the classical barrier to capture without light. Any error in HSE06's gap passes into these energies. Stiff modes rule the phonons' mean energy, so the Huang–Rhys factor is a lower bound. By these energies so much of what the capture frees goes to phonons that it would hardly give light, so its peak and width are only for information. In our tests in GaN, this method's emission peaks were 0.15 to 0.9 eV too low.", "These numbers aren't settled, and are only for information. Counted from the valence-band top, the runs put the level (+1/0) at 0.16 eV.", "The charge 0 is stable by only 0.15 eV, which is within this method's error, so it may not be stable at all. Only the nearest neighbours are listed, so longer bonds may be left out.", "The remaining notes are on the crystal's structure and ground state.", "Learned potentials relaxed some other structures of this formula and put them higher, and DFT didn't calculate them, so one may still be lower.", "At its size, the gap in r²SCAN is typically 20 to 40% too narrow, by our tests, and can be under half the real one."]}, "run_times": {"this_property": ["Our DFT code, r²SCAN single point (8 atoms, 48 k-points): 11 s on 4 vCPUs (AMD EPYC).", "Our DFT code, HSE06 single point with band energies (8 atoms, 100 k-points, bands at 3 k-points): 2.2 min on 16 vCPUs (AMD EPYC).", "Our DFT code, r²SCAN single point with band energies (8 atoms, 5×5×5 k-mesh, bands at 4 k-points): 14 s on 4 vCPUs (AMD EPYC).", "Our DFT code, r²SCAN DFPT Γ-point phonons, permittivity and Born charges with their ground state (8 atoms, 128 k-points, 432-point k-mesh for the density and further k-points of its own for the field's response): 2.6 min on 16 vCPUs (AMD EPYC).", "pydefect, finite-size charge corrections, 14 runs: 2 to 4 s each on 4 vCPUs (AMD EPYC), summing to 47 s.", "Its runs, timed or not, include those on the perfect crystal, and any on an element, but not those behind its hull of competing phases."]}}